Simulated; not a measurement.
{"formula": "Zr2FeCo3", "space_group": "R-3m", "property": "electric field gradients and quadrupole couplings", "method": {"name": "r²SCAN", "program": "dft", "known_error": "In our tests on 74 crystals, none a known magnet or with a U, 83 quadrupole couplings lay typically 10% from the measured ones, but small ones can be far off, and in four salts with nearly degenerate d orbitals Fe's Mössbauer splittings were mostly 1.6 to 3 times too large."}, "notes": ["The gradients are for atoms at rest. Vzz is the tensor's principal value of largest size. A coupling is the size of eQVzz/h, for the isotope's tabulated quadrupole moment Q (Stone, IAEA, INDC(NDS)-0833, 2021).", "The gradients are those of the magnetic state, whose order, uneven filling of the orbitals or slight distortion can give a site a gradient or an asymmetry that the structure's symmetry forbids. Where it makes a site's atoms differ, the largest is given. An NQR line leaves out the hyperfine field of that order, which would split it.", "The remaining notes are on the crystal's structure and ground state.", "r²SCAN puts the magnetic metals Cr, Fe and Co too low in energy beside many of their compounds, so one that has been made can seem unstable, most of all where that element is among its competing phases.", "r²SCAN can give a metal moments that are too large, or that the real one lacks, and can choose the wrong order."], "caution": "Some of these results are doubtful; see the notes after them.", "structure": {"cell": {"a": 5.003, "c": 11.851}, "sites": [["Zr", "6c", 0, 0, 0.3735], ["Fe", "3a", 0, 0, 0], ["Co", "9d", 0.5, 0, 0.5]], "relaxed_in": "r²SCAN", "starting_structure": "a calculated one from the Materials Project"}, "values": {"sites": {"Zr": {"Vzz_1e21_V_per_m2": 1.12, "asymmetry": 0.0, "isotope": "91Zr", "quadrupole_coupling_size_MHz": 4.78, "highest_NQR_line_MHz": 1.43}, "Fe": {"Vzz_1e21_V_per_m2": -1.3, "asymmetry": 0.0}, "Co": {"Vzz_1e21_V_per_m2": -3.7, "asymmetry": 0.2, "Vzz_axis": "at 15° to its shortest bond (to Fe)", "isotope": "59Co", "quadrupole_coupling_size_MHz": 37.6, "highest_NQR_line_MHz": 8.02}}}, "ground_state": {"method": "r²SCAN", "program": "dft", "energy_above_hull_meV_per_atom": 68, "magnetic_order": "ferromagnetic"}, "notes_on_the_results": {"notes": ["By Löwdin's projections, Co's d orbitals hold 7.78 electrons, and dxy + dx²−y² − (dxz + dyz)/2 − dz² is −0.01, with z along the axis of Vzz. These counts move charge from anions to cations, so they compare only between sites with like neighbours, and to about 0.03 electron. A positive imbalance makes Vzz more positive, but uneven p orbitals, which aren't counted, often outweigh it.", "At Zr and Fe, a coarser mesh of k-points may change the gradient by up to a quarter, or by 0.04 × 10²¹ V/m² where it is small."]}, "run_times": {"this_property": ["r²SCAN single point with electric field gradients, 2 runs (6 atoms, spin-polarised): 49 s (13×13×13 k-mesh) and 91 s (17×17×17 k-mesh) on 16 vCPUs (Intel Xeon).", "r²SCAN single point (6 atoms, 10×10×10 k-mesh, spin-polarised): 2.0 min on 4 vCPUs (Intel Xeon).", "Together these used 45 vCPU-minutes."]}}